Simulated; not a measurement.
{"formula": "CaIr2As2", "space_group": "P4/nmm", "property": "Bader charges", "method": {"name": "r²SCAN, with Bader's analysis of the density", "program": "our DFT code", "known_error": "In our tests on over 100 crystals, our DFT code's and VASP's mean charges of an element differed by 0.01 e in the median, and by about 0.3 e at most, in perchlorates, where our DFT code's match a calculation with all the electrons."}, "notes": ["Sites are numbered by element in the order of the structure's list, and are given only where an element's atoms differ by 0.05 e or more.", "A Bader charge is not an oxidation state: in a salt it's usually smaller, and in an alloy it also counts how the atoms share the space.", "Our own script averages the atoms' charges, and gives any maximum of the density on a bond between two like atoms of a non-metal or metalloid to those atoms.", "Electrons between the atoms, as in an electride, count as an atom's unless the density has a maximum there.", "The values leave out spin–orbit coupling."], "caution": "The crystal's structure or ground state is in some doubt; see the notes after the results.", "structure": {"origin_choice": 2, "cell": {"a": 4.248, "c": 9.976}, "sites": [["Ca", "2c", 0.25, 0.25, 0.2565], ["Ir", "2a", 0.75, 0.25, 0], ["Ir", "2c", 0.25, 0.25, 0.6198], ["As", "2b", 0.75, 0.25, 0.5], ["As", "2c", 0.25, 0.25, 0.8625]], "relaxed_in": "r²SCAN", "starting_structure": "a calculated one from the Alexandria database"}, "values": {"mean_charges_e": {"Ca": 1.43, "Ir": -0.7, "As": -0.01}, "charges_of_unlike_sites_e": {"Ir1": -0.55, "Ir2": -0.86, "As1": 0.03, "As2": -0.06}, "mean_basin_volumes_Å3": {"Ca": 13.1, "Ir": 21.6, "As": 16.9}}, "ground_state": {"method": "r²SCAN", "program": "our DFT code", "energy_above_hull_meV_per_atom": 70, "magnetic_order": "none"}, "notes_on_the_results": {"notes": ["The remaining notes are on the crystal's structure and ground state.", "Another structure of this formula, one built by analogy with a form of CaIr₂P₂, in space group P3_221, lies 12 meV per atom below the crystal."]}, "run_times": {"this_property": ["Our DFT code, r²SCAN single point with Bader charges (10 atoms, 486 k-points): 40 s on 4 vCPUs (Intel Xeon)."]}}